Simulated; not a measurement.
{"formula": "CsCaI3", "space_group": "Pnma", "property": "electric field gradients and quadrupole couplings", "method": {"name": "r²SCAN+rVV10", "program": "dft", "known_error": "In our tests on 74 crystals, 83 quadrupole couplings of various elements lay typically 10% from the measured ones, and within 25% four times in five, though small ones can be far off."}, "notes": ["The gradients are for atoms at rest. Vzz is the tensor's principal value of largest size. A coupling is the size of eQVzz/h, for the isotope's tabulated quadrupole moment Q (Stone, IAEA, INDC(NDS)-0833, 2021). A site's number counts its element's sites in the structure's order.", "Spin–orbit coupling is left out, which can move the gradients at and beside I. In our tests it moved some heavy elements' by next to nothing, and Bi's in Bi₂Se₃ by over half.", "The remaining notes are on the crystal's structure and ground state.", "The gap of a halide in r²SCAN+rVV10 is typically 25 to 35% too narrow, by our tests.", "With spin–orbit coupling a gap in r²SCAN+rVV10 is usually too narrow, so it needn't be nearer the real one than the gap without."], "caution": "The crystal's structure or ground state is in some doubt; see the notes after the results.", "values": {"sites": {"Cs": {"Vzz_1e21_V_per_m2": 2.4, "asymmetry": 0.32, "isotope": "133Cs", "quadrupole_coupling_size_MHz": 0.199, "highest_NQR_line_MHz": 0.042}, "Ca": {"Vzz_1e21_V_per_m2": -0.22, "asymmetry": 0.71, "isotope": "43Ca", "quadrupole_coupling_size_MHz": 0.218, "highest_NQR_line_MHz": 0.044}, "I1": {"Vzz_1e21_V_per_m2": 14.8, "asymmetry": 0.2, "Vzz_axis": "along b (towards a neighbouring Ca)", "isotope": "127I", "quadrupole_coupling_size_MHz": 246, "highest_NQR_line_MHz": 73.2}, "I2": {"Vzz_1e21_V_per_m2": 14.5, "asymmetry": 0.18, "Vzz_axis": "towards a neighbouring Ca", "isotope": "127I", "quadrupole_coupling_size_MHz": 241, "highest_NQR_line_MHz": 71.7}}}, "structure": {"cell": {"a": 8.679, "b": 12.232, "c": 8.396}, "sites": [["Cs", "4c", 0.0621, 0.25, 0.4795], ["Ca", "4a", 0, 0, 0], ["I", "4c", 0.5009, 0.25, 0.5619], ["I", "8d", 0.2012, 0.5307, 0.6986]], "relaxed_in": "r²SCAN+rVV10", "starting_structure": "a calculated one from the Materials Cloud three-dimensional crystals database, as copied in the data set Massive Atomic Diversity"}, "ground_state": {"method": "r²SCAN+rVV10", "program": "dft", "energy_above_hull_meV_per_atom": 15, "magnetic_order": "none"}, "notes_on_the_results": {"notes": ["By Löwdin's projections, I1's p orbital along the axis of Vzz holds 1.76 electrons, and the two across it 1.84 each on average; I2's p orbital along the axis of Vzz holds 1.76 electrons, and the two across it 1.83 each on average. These counts move charge from anions to cations, so they compare only between sites with like neighbours, and to about 0.03 electron. In our tests an imbalance of under 0.2 electron followed the gradient poorly.", "The remaining notes are on the crystal's structure and ground state.", "The crystal lies 15 meV per atom above another structure of this formula, one from the Materials Project in space group Pnma too but with its atoms arranged differently.", "The ground state's band edges weren't searched for again with spin–orbit coupling, so its gap with that may be too wide."]}, "run_times": {"this_property": ["r²SCAN+rVV10 single point with electric field gradients (20 atoms, 54 k-points): 18 s on 16 vCPUs (AMD EPYC).", "r²SCAN+rVV10 single point (20 atoms, 54 k-points): 33 s on 16 vCPUs (AMD EPYC).", "Together these used 14 vCPU-minutes."]}}